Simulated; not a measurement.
{"formula": "TlAg2BiI6", "space_group": "R3", "property": "orbital make-up of the electronic states", "method": {"name": "r²SCAN+rVV10, with Löwdin's projections of the states", "program": "our DFT code", "known_error": "In our tests on 61 crystals, our DFT code and VASP agreed within 0.05 eV on a centre and 1 point on a share nine times in ten, but another choice of orbitals often changes a share by 10 to 60% of itself, and typically moves a centre by 0.1 eV, or by 0.3 for an early metal's d and 0.7 for a metal's p."}, "notes": ["Our DFT code projects the states on free atoms' orbitals, made orthogonal by Löwdin's method, and our own script averages over energy, so counts and shares are approximate.", "A shell's centre is the mean energy of the middle 80% of its filled states, over all its element's atoms, and its marks are the means around their 10% and 90% points. Its count includes its share of the bonds, so a formally empty shell has one too.", "Energies are from the valence-band top, and states are counted down to −12 eV, or −17 for Tl 6s, Tl 6p, Bi 6s, Bi 6p and I 5p. A shell may have gaps between its marks, so its centre is a mean and needn't be a level. Weight in a distant band can pull a mark far out, and the centre too.", "The shares of the highest filled and the lowest empty state are means over any states that are degenerate with them. Those within 0.3 eV can differ, since a flatter band nearby can outweigh that state.", "The rest of the states lies in shells that aren't named, such as most elements' outer s, or in no orbital, as between the atoms. At the lowest empty state it is so large that the named shells are a poor description. Most metals' empty p shells aren't projected on, so their neighbours' counts and shares take in part of that weight.", "These states are calculated without spin–orbit coupling, which would split Bi 6p, I 5p and Tl 6p.", "The remaining notes are on the crystal's structure and ground state.", "r²SCAN+rVV10 puts Cu's and Ag's filled d levels too high, so such a compound's gap is typically 1 to 2 eV too narrow, and can close.", "With spin–orbit coupling a gap in r²SCAN+rVV10 is usually too narrow, so it needn't be nearer the real one than the gap without."], "structure": {"cell": {"a": 7.791, "c": 21.444}, "sites": [["Tl", "3a", 0, 0, 0], ["Ag", "3a", 0, 0, 0.1783], ["Ag", "3a", 0, 0, 0.6966], ["Bi", "3a", 0, 0, 0.5156], ["I", "9b", 0.0086, 0.35, 0.4413], ["I", "9b", 0.0628, 0.7306, 0.2706]], "relaxed_in": "r²SCAN+rVV10", "starting_structure": "a calculated one from the Alexandria database"}, "values": {"filled_shells": {"Tl 6s": {"electrons_per_atom": 2.0, "centre_eV": -4.34, "lower_mark_eV": -5.4, "upper_mark_eV": -0.7}, "Tl 6p": {"electrons_per_atom": 1.0, "centre_eV": null, "lower_mark_eV": null, "upper_mark_eV": -1.4}, "Ag 4d": {"electrons_per_atom": 9.9, "centre_eV": -2.97, "lower_mark_eV": -3.8, "upper_mark_eV": -1.5}, "Bi 6s": {"electrons_per_atom": 2.0, "centre_eV": -10.85, "lower_mark_eV": -13.3, "upper_mark_eV": -5.2}, "Bi 6p": {"electrons_per_atom": 2.3, "centre_eV": null, "lower_mark_eV": null, "upper_mark_eV": -2.3}, "I 5p": {"electrons_per_atom": 5.3, "centre_eV": -2.14, "lower_mark_eV": -4.1, "upper_mark_eV": -0.7}}, "shares_within_0.3_eV_of_the_valence_band_top_percent": {"I 5p": 72, "Ag 4d": 24, "Tl 6s": 2, "Bi 6p": 1, "the rest": 1}, "shares_within_0.3_eV_of_the_conduction_band_bottom_percent": {"Bi 6p": 38, "I 5p": 18, "Tl 6p": 5, "the rest": 39}, "shares_of_the_highest_filled_state_percent": {"I 5p": 72, "Ag 4d": 25, "Tl 6s": 2, "the rest": 1}, "shares_of_the_lowest_empty_state_percent": {"Bi 6p": 35, "I 5p": 14, "Tl 6p": 2, "Bi 6s": 1, "the rest": 49}}, "ground_state": {"method": "r²SCAN+rVV10", "program": "our DFT code", "energy_above_hull_meV_per_atom": 48, "magnetic_order": "none"}, "notes_on_the_results": {"notes": ["Part of Tl 6p lies far down, among the s bands, which pull its lower mark down to −12.5 eV, and can pull its centre too, which comes out at −4.19 eV, so neither is given as a value.", "Part of Bi 6p lies far down, among the s bands, which pull its lower mark down to −10.4 eV, and can pull its centre too, which comes out at −4.11 eV, so neither is given as a value."]}, "run_times": {"this_property": ["Our DFT code, r²SCAN+rVV10 single point with density of states (10 atoms, 4×4×4 k-mesh, 9×9×9 k-mesh for the density of states): 1.9 min on 16 vCPUs (Intel Xeon)."]}}